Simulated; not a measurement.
{"formula": "K3Ir2H9", "space_group": "P6_3/mmc", "property": "elastic stiffness", "method": {"name": "r²SCAN, from the stresses under strains of about 1% with the atoms relaxed, at 0 K", "program": "dft", "known_error": "In our tests of r²SCAN on semiconductors and insulators without moments, the bulk modulus was typically 6% from the measured one (167 crystals), and the shear modulus 4%, mostly too high (57)."}, "notes": ["The constants are the independent ones, in Voigt's notation, with x along a and y in the plane of a and b.", "The first three moduli are a polycrystal's, as Hill's means of Reuss's and Voigt's bounds, and they give the sound speeds and the Debye temperature. The hydrostatic bulk modulus is a single crystal's, in the limit of zero pressure. The minimum conductivity is Cahill's estimate of what vibrations alone would carry in the same solid fully disordered, at high temperature, and isn't the crystal's.", "An elastically stable crystal can still have unstable vibrations.", "The values leave out spin–orbit coupling.", "The remaining notes are on the crystal's structure and ground state.", "The gap in r²SCAN is typically 20 to 30% too narrow, by our tests.", "With spin–orbit coupling a gap in r²SCAN is usually too narrow, so it needn't be nearer the real one than the gap without."], "structure": {"cell": {"a": 5.681, "c": 14.492}, "sites": [["K", "2b", 0, 0, 0.25], ["K", "4f", "1/3", "2/3", 0.084], ["Ir", "4f", "1/3", "2/3", 0.6632], ["H", "6h", 0.5281, 0.0562, 0.25], ["H", "12k", 0.2094, 0.4188, 0.5908]], "relaxed_in": "r²SCAN", "starting_structure": "a calculated one from the Alexandria database"}, "values": {"bulk_modulus_GPa": 21.4, "shear_modulus_GPa": 11.2, "young_modulus_GPa": 28.5, "poisson_ratio": 0.28, "elastically_stable": true, "elastic_constants_GPa": {"C11": 38.0, "C12": 14.8, "C13": 9.8, "C33": 47.7, "C44": 8.4}, "density_g_per_cm3": 4.19, "hydrostatic_bulk_modulus_GPa": 21.4, "bulk_modulus_bounds_GPa": [21.4, 21.4], "shear_modulus_bounds_GPa": [10.7, 11.6], "universal_anisotropy_index": 0.43, "bulk_over_shear_modulus": 1.92, "young_moduli_along_x_y_z_GPa": [31.4, 31.4, 44.1], "linear_compressibilities_along_x_y_z_per_TPa": [16.3, 16.3, 14.3], "longitudinal_sound_speed_km_per_s": 2.94, "transverse_sound_speed_km_per_s": 1.63, "mean_sound_speed_km_per_s": 1.82, "debye_temperature_K": 222, "minimum_lattice_thermal_conductivity_W_per_m_K": 0.58}, "ground_state": {"method": "r²SCAN", "program": "dft", "energy_above_hull_meV_per_atom": 0, "magnetic_order": "none"}, "run_times": {"this_property": ["r²SCAN relaxation in a fixed cell for the elastic constants, 5 runs (28 atoms, 50 k-points): from 14 s (1 step) to 55 s (5 steps) on 4 vCPUs, summing to 2.9 min."]}}